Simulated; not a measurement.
{"formula": "Ba5Os3O15Cl", "space_group": "P6_3cm", "property": "phonon spectrum", "method": {"name": "harmonic phonons by finite displacements in r²SCAN", "program": "The DFT code for the forces and phonopy 4.13 for the interpolation, with our own scripts for the force constants and sums", "known_error": "In our tests of r²SCAN on magnetic insulators, mostly with a U, the highest optical frequency at Γ, without any longitudinal shift, was typically 1% from the measured one and at worst 35% (17 crystals), and the entropy, which lacks the spins' part, up to 22% too low (4)."}, "notes": ["The force constants are from frozen waves at 4 distinct wavevectors, on a superlattice that is at least 15 Å across.", "The LO–TO splitting is from Born charges and ε∞ found by perturbation theory with PBEsol+U, on the crystal as relaxed in PBEsol+U, with a U of 2.5 eV on Os, so the longitudinal modes and the highest frequency are less sure than the rest.", "The optical frequencies at Γ are without the shift of the longitudinal modes.", "The sums over the modes are given whether or not the crystal survives to each temperature, and leave out anharmonicity, thermal expansion and the spins' part.", "An instability between the calculated wavevectors could be missed, as could a weak one to a uniform strain.", "The Debye temperature is that of a Debye spectrum with the same mean frequency, and can lie far from the usual one, which rests on the sound waves.", "The dispersion's lines are in the reciprocal axes of the conventional cell, and run from Γ up to the wave that doubles the primitive cell. A point with * is interpolated, which is least sure for the lowest branches, and can make a real mode imaginary. At ζ = 0 the longitudinal modes have their shift for that direction. Only the lowest and the highest modes are listed, and … stands for the rest.", "The values leave out spin–orbit coupling.", "The remaining notes are on the crystal's structure and ground state.", "With spin–orbit coupling a gap in r²SCAN is usually too narrow, so it needn't be nearer the real one than the gap without.", "The magnetic orders were compared without spin–orbit coupling, which is strong on Os, and can change which is lowest.", "r²SCAN can choose the wrong magnetic order, or give one to a crystal that really has none."], "caution": "The crystal's structure or ground state is in some doubt; see the notes after the results.", "values": {"has_imaginary_modes": false, "highest_frequency_cm-1": 942, "optical_frequencies_at_gamma_cm-1": [42, 42, 53, 53, 54, 56, 64, 64, 65, 66, 66, 69, 69, 70, 70, 71, 73, 75, 75, 81, 82, 82, 87, 87, 92, 92, 93, 97, 97, 97, 105, 105, 108, 108, 108, 113, 113, 116, 116, 116, 117, 120, 121, 121, 124, 124, 124, 129, 129, 137, 140, 140, 146, 148, 149, 158, 158, 161, 163, 163, 169, 169, 180, 180, 181, 181, 181, 185, 195, 208, 209, 209, 210, 211, 211, 316, 316, 317, 317, 321, 323, 323, 323, 331, 331, 334, 338, 349, 358, 358, 371, 371, 382, 403, 403, 405, 405, 412, 412, 414, 422, 428, 429, 429, 429, 486, 486, 492, 494, 494, 500, 647, 648, 648, 657, 659, 659, 677, 677, 688, 688, 688, 694, 694, 696, 703, 727, 727, 756, 795, 795, 797, 798, 798, 799, 933, 933, 933, 933, 933, 937], "highest_longitudinal_frequency_at_gamma_cm-1": 942, "frequencies_at_zone_boundary_cm-1": {"M": [25, 31, 35, 36, 45, 49, 49, 54, 57, 59, 61, 62, 62, 64, 68, 72, 74, 74, 76, 76, 77, 80, 81, 83, 83, 83, 85, 90, 93, 93, 94, 96, 96, 101, 101, 105, 107, 107, 109, 111, 112, 116, 116, 121, 121, 121, 125, 127, 127, 130, 133, 135, 136, 140, 142, 146, 147, 148, 154, 167, 167, 167, 170, 172, 173, 177, 178, 179, 179, 184, 189, 193, 208, 208, 209, 210, 212, 212, 316, 317, 318, 319, 319, 321, 324, 325, 330, 331, 332, 334, 352, 356, 360, 374, 376, 377, 403, 404, 411, 412, 412, 412, 417, 424, 426, 429, 429, 437, 486, 488, 490, 495, 497, 498, 647, 647, 649, 659, 659, 661, 679, 683, 684, 684, 686, 691, 694, 712, 720, 734, 744, 756, 795, 797, 798, 798, 800, 800, 932, 932, 933, 935, 936, 938], "A": [38, 38, 38, 38, 56, 56, 56, 56, 61, 61, 70, 70, 72, 72, 72, 72, 74, 74, 81, 81, 83, 83, 83, 83, 87, 87, 87, 87, 87, 87, 97, 97, 97, 97, 100, 100, 112, 112, 112, 112, 120, 120, 120, 120, 120, 120, 122, 122, 128, 128, 128, 128, 133, 133, 145, 145, 155, 155, 155, 155, 161, 161, 161, 161, 175, 175, 180, 180, 180, 180, 196, 196, 208, 208, 208, 208, 211, 211, 318, 318, 318, 318, 325, 325, 325, 325, 326, 326, 331, 331, 365, 365, 365, 365, 373, 373, 403, 403, 403, 403, 422, 422, 422, 422, 425, 425, 426, 426, 489, 489, 489, 489, 497, 497, 651, 651, 653, 653, 653, 653, 684, 684, 684, 684, 707, 707, 707, 707, 709, 709, 727, 727, 798, 798, 798, 798, 802, 802, 935, 935, 935, 935, 941, 941], "L": [46, 46, 46, 46, 49, 49, 53, 53, 58, 58, 61, 61, 70, 70, 73, 73, 76, 76, 77, 77, 82, 82, 83, 83, 88, 88, 91, 91, 92, 92, 97, 97, 104, 104, 105, 105, 110, 110, 110, 110, 114, 114, 119, 119, 122, 122, 123, 123, 124, 124, 126, 126, 135, 135, 150, 150, 152, 152, 154, 154, 162, 162, 166, 166, 167, 167, 178, 178, 186, 186, 192, 192, 208, 208, 209, 209, 210, 210, 318, 318, 321, 321, 321, 321, 324, 324, 327, 327, 328, 328, 366, 366, 367, 367, 369, 369, 404, 404, 412, 412, 417, 417, 424, 424, 424, 424, 426, 426, 490, 490, 492, 492, 494, 494, 651, 651, 652, 652, 653, 653, 685, 685, 694, 694, 697, 697, 706, 706, 716, 716, 722, 722, 799, 799, 800, 800, 800, 800, 935, 935, 936, 936, 938, 938]}, "dispersion_cm-1": {"(ζ, 0, 0)": {"ζ = 0": [0, 0, 0, 42, 42, 53, 53, 54, 56, 64, 64, 65, 66, 66, 69, 69, 70, 70, 71, 73, 75, "…", 933, 933, 933, 933, 936, 937], "ζ = 1/4*": [16, 18, 32, 40, 41, 48, 52, 52, 56, 59, 60, 64, 65, 66, 69, "…", 933, 933, 934, 937, 937], "ζ = 1/2": [25, 31, 35, 36, 45, 49, 49, 54, 57, 59, 61, 62, 62, 64, 68, "…", 932, 933, 935, 936, 938]}, "(ζ, ζ, 0)": {"ζ = 0": [0, 0, 0, 42, 42, 53, 53, 54, 56, 64, 64, 65, 66, 66, 69, 69, 70, 70, 71, 73, 75, "…", 933, 933, 933, 933, 936, 937], "ζ = 1/3*": [30, 30, 39, 39, 41, 42, 52, 56, 56, 58, 61, 61, 64, 68, 70, 70, 74, 75, 76, 76, 79, 79, "…", 800, 932, 932, 934, 935, 935, 938], "ζ = 1/2": [25, 31, 35, 36, 45, 49, 49, 54, 57, 59, 61, 62, 62, 64, 68, "…", 932, 933, 935, 936, 938]}, "(0, 0, ζ)": {"ζ = 0": [0, 0, 0, 42, 42, 53, 53, 56, 56, 64, 64, 65, 66, 66, 69, 69, 70, 70, 71, 73, 75, 75, 81, "…", 804, 933, 933, 933, 933, 937, 942], "ζ = 1/4*": [20, 20, 38, 45, 45, 55, 55, 59, 59, 59, 62, 67, 67, 69, 70, 72, 72, 76, 76, 79, 79, 80, "…", 803, 934, 934, 934, 934, 939, 942], "ζ = 1/2": [38, 38, 38, 38, 56, 56, 56, 56, 61, 61, 70, 70, 72, 72, 72, 72, 74, 74, 81, 81, 83, 83, 83, 83, 87, 87, 87, 87, 87, 87, 97, 97, 97, 97, 100, 100, 112, 112, 112, 112, 120, 120, 120, 120, 120, 120, "…", 727, 727, 798, 798, 798, 798, 802, 802, 935, 935, 935, 935, 941, 941]}}, "density_of_states": {"bin_width_cm-1": 50, "percent_of_modes": [4, 19, 17, 10, 4, 0, 8, 4, 8, 4, 0, 0, 1, 7, 4, 3, 1, 0, 4]}, "mean_frequency_cm-1": 319, "mean_frequency_by_element_cm-1": {"Ba": 97, "Os": 204, "Cl": 106, "O": 430}, "debye_temperature_of_the_mean_frequency_K": 612, "widest_gap_cm-1": 145, "branch_groups": [{"branches": 72, "range_cm-1": [0, 196], "kinetic_energy_percent": {"Ba": 41, "O": 32, "Os": 19}}, {"branches": 6, "range_cm-1": [207, 213], "kinetic_energy_percent": {"O": 96}}, {"branches": 12, "range_cm-1": [316, 338], "kinetic_energy_percent": {"O": 95}}, {"branches": 6, "range_cm-1": [349, 382], "kinetic_energy_percent": {"O": 88, "Os": 12}}, {"branches": 12, "range_cm-1": [403, 437], "kinetic_energy_percent": {"O": 89, "Os": 10}}, {"branches": 6, "range_cm-1": [486, 501], "kinetic_energy_percent": {"O": 100}}, {"branches": 6, "range_cm-1": [646, 661], "kinetic_energy_percent": {"O": 99}}, {"branches": 12, "range_cm-1": [677, 756], "kinetic_energy_percent": {"O": 90, "Os": 10}}, {"branches": 6, "range_cm-1": [795, 804], "kinetic_energy_percent": {"O": 96}}, {"branches": 6, "range_cm-1": [932, 942], "kinetic_energy_percent": {"O": 93}}], "zero_point_energy_meV_per_atom": 59.3, "vibrational_free_energy_meV_per_atom": {"50 K": 59, "100 K": 55, "200 K": 40, "298 K": 16, "600 K": -93, "1000 K": -294}, "vibrational_entropy_J_per_K_mol_atoms": {"50 K": 3.6, "100 K": 9.7, "200 K": 19.5, "298 K": 26.7, "600 K": 41.9, "1000 K": 54.0}, "isochoric_heat_capacity_J_per_K_mol_atoms": {"50 K": 6.3, "100 K": 11.4, "200 K": 16.7, "298 K": 19.7, "600 K": 23.2, "1000 K": 24.2}, "isochoric_specific_heat_at_298_K_J_per_g_K": 0.308, "mean_on_site_force_constant_N_per_m": {"Ba": 89, "Os": 1033, "Cl": 25, "O": 235}, "rms_displacement_along_one_axis_at_298_K_Å": {"Ba": 0.099, "Os": 0.085, "Cl": 0.154, "O": 0.12}, "rms_displacement_along_one_axis_at_0_K_Å": {"Ba": 0.039, "Os": 0.031, "Cl": 0.07, "O": 0.064}, "rms_displacement_by_axis_at_298_K_Å": {"Ba": {"c": 0.1, "perpendicular to c": 0.099}, "Os": {"c": 0.086, "perpendicular to c": 0.085}, "Cl": {"c": 0.172, "perpendicular to c": 0.143}, "O": {"c": 0.126, "perpendicular to c": 0.116}}}, "structure": {"cell": {"a": 10.954, "c": 7.853}, "sites": [["Ba", "4b", "1/3", "2/3", 0], ["Ba", "6c", 0.2639, 0, 0.2337], ["Os", "6c", 0.3886, 0, 0.7866], ["Cl", "2a", 0, 0, 0.4538], ["O", "6c", 0.2947, 0, 0.6109], ["O", "12d", 0.13, 0.5527, 0.2555], ["O", "12d", 0.1312, 0.3889, 0.9332]], "relaxed_in": "r²SCAN", "starting_structure": "a calculated one from the Materials Project"}, "ground_state": {"method": "r²SCAN", "program": "dft", "energy_above_hull_meV_per_atom": 0, "magnetic_order": "ferromagnetic", "kind_of_order_is_decided_in_this_method": false}, "notes_on_the_results": {"notes": ["The zone's boundary is listed only where a wave doubles the cell. The softest mode there has 45% of its kinetic energy on Ba, 38% on Os and 17% on O, and moves the atoms mostly along c. O moves furthest.", "The forces are those of its calculated ferromagnetic order at 0 K.", "The remaining notes are on the crystal's structure and ground state.", "The magnetic order is undecided, since the lowest states are too close to rank with confidence.", "The ground state's band edges weren't searched for again with spin–orbit coupling, so its gap with that may be too wide.", "Without a U, the gap in r²SCAN of a compound with moments on an open d shell can be several times too narrow."]}, "run_times": {"this_property": ["r²SCAN single point, 119 runs (spin-polarised): from 48 s (48 atoms, 48 k-points) to 8.8 min (96 atoms, 24 k-points) on 16 vCPUs, summing to 6.9 h.", "PBEsol+U single point, 2 runs (48 atoms, 3×3×3 k-mesh, spin-polarised): 52 to 73 s each on 4 vCPUs (Intel Xeon).", "PBEsol+U single point (48 atoms, 80 k-points, spin-polarised): 55 s on 16 vCPUs (Intel Xeon).", "PBEsol+U search for the lowest filling of the orbitals (48 atoms, 2×2×2 k-mesh, spin-polarised, light settings): 48 s on 4 vCPUs (Intel Xeon).", "PBEsol+U relaxation (48 atoms, 3×3×3 k-mesh, spin-polarised, 7 steps): 93 s on 16 vCPUs (Intel Xeon).", "PBEsol+U single point with band energies, 2 runs (48 atoms, 80 k-points, spin-polarised): 57 s (bands at 24 k-points) and 86 s (bands at 17 k-points) on 16 vCPUs (Intel Xeon).", "PBEsol+U DFPT permittivity and Born charges with their ground state (48 atoms, 36 k-points, further k-points of its own for the field's response, spin-polarised): 5.7 min on 16 vCPUs (Intel Xeon).", "phonopy, phonon spectrum and thermal properties from given force constants (48 atoms): 7 s on 4 vCPUs (AMD EPYC).", "phonopy, phonon density of states from given force constants (48 atoms): 4 s on 4 vCPUs (AMD EPYC).", "phonopy, phonon dispersion from given force constants (48 atoms): 3 s on 4 vCPUs (AMD EPYC).", "Together these used 114 vCPU-hours."]}}